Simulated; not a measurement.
{"formula": "Fe2As", "space_group": "P4/nmm", "property": "orbital make-up of the electronic states", "method": {"name": "r²SCAN, with Löwdin's projections of the states", "program": "our DFT code", "known_error": "In our tests on 61 crystals, our DFT code and VASP agreed within 0.05 eV on a centre and 1 point on a share nine times in ten, but another choice of orbitals often changes a share by 10 to 60% of itself, and typically moves a centre by 0.1 eV, or by 0.3 for an early metal's d and 0.7 for a metal's p."}, "notes": ["Our DFT code projects the states on free atoms' orbitals, made orthogonal by Löwdin's method, and our own script averages over energy, so counts and shares are approximate.", "A shell's centre is the mean energy of the middle 80% of its filled states, over all its element's atoms, and its marks are the means around their 10% and 90% points. Its count includes its share of the bonds, so a formally empty shell has one too.", "Energies are from the Fermi level, and states are counted down to −12 eV, or −17 for As 4s and As 4p. A shell may have gaps between its marks, so its centre is a mean and needn't be a level. Weight in a distant band can pull a mark far out, and the centre too.", "Densities of states are of both spins, and are converged to about 5%, except beside narrow peaks and in dips. Those at the Fermi level are averaged over about 0.1 eV, so beside a steep edge they take in its tail.", "The rest of the states lies in shells that aren't named, such as most elements' outer s, or in no orbital, as between the atoms. Most metals' empty p shells aren't projected on, so their neighbours' counts and shares take in part of that weight.", "The remaining notes are on the crystal's structure and ground state.", "r²SCAN puts the magnetic metals Cr, Fe and Co too low in energy beside many of their compounds, so one that has been made can seem unstable, most of all where that element is among its competing phases.", "r²SCAN can give a metal moments that are too large, or that the real one lacks, and can choose the wrong order."], "caution": "The crystal's structure or ground state is in some doubt; see the notes after the results.", "values": {"filled_shells": {"Fe 3d": {"electrons_per_atom": 6.7, "centre_eV": -2.79, "lower_mark_eV": -5.0, "upper_mark_eV": -0.8}, "As 4s": {"electrons_per_atom": 1.7, "centre_eV": -11.98, "lower_mark_eV": -13.0, "upper_mark_eV": -6.7}, "As 4p": {"electrons_per_atom": 4.0, "centre_eV": -4.38, "lower_mark_eV": -6.7, "upper_mark_eV": -1.1}}, "states_at_the_fermi_level_per_eV_per_atom": 0.43, "mean_states_per_eV_per_atom_in_ranges_from_the_fermi_level": {"−1.5 to 0 eV": 0.84, "−0.3 to 0 eV": 0.47, "0 to 0.3 eV": 0.49, "0 to 1.5 eV": 0.7}, "shares_at_the_fermi_level_percent": {"Fe 3d": 72, "As 4p": 21, "As 4s": 2, "the rest": 5}, "states_at_the_fermi_level_per_eV_per_atom_of_its_element": {"Fe 3d": 0.47, "As 4s": 0.022, "As 4p": 0.28}}, "structure": {"origin_choice": 2, "cell": {"a": 3.83, "c": 5.72}, "sites": [["Fe", "2a", 0.75, 0.25, 0], ["Fe", "2c", 0.25, 0.25, 0.2793], ["As", "2c", 0.25, 0.25, 0.7186]], "relaxed_in": "r²SCAN", "starting_structure": "a measured one from the Crystallography Open Database"}, "ground_state": {"method": "r²SCAN", "program": "our DFT code", "energy_above_hull_meV_per_atom": 42, "magnetic_order": "antiferromagnetic"}, "notes_on_the_results": {"notes": ["Within 1.5 eV of the Fermi level the density of states, per eV and atom and averaged over about 0.1 eV, is highest (1.36) at the upper end of that range. Within 1.5 eV of the Fermi level it is lowest (0.43) at the Fermi level.", "The remaining notes are on the crystal's structure and ground state.", "Its volume ends 7% larger than in the measured structure from which it began, which is beyond the usual error.", "Learned potentials relaxed some other structures of this formula and put them higher, and DFT didn't calculate them, so one may still be lower."]}, "run_times": {"this_property": ["Our DFT code, r²SCAN single point with density of states (12 atoms, 243 k-points, 1,734-point k-mesh for the density of states, spin-polarised): 22 s on 16 vCPUs (AMD EPYC)."]}}